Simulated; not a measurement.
{"formula": "Co2Rh2IrPt2", "space_group": "C2/m", "property": "magnetic moments under pressure", "method": {"name": "r²SCAN, from cells of slightly less and more volume with the shape and atoms relaxed, at 0 K", "program": "dft", "known_error": "In our tests of r²SCAN on three strongly magnetic metals, the net moment's fall with pressure was within 12% of the measured one in two of them, but three times too small in YFe₂, and in 29 crystals whose d ln m/d ln V was 1 or more, another meta-GGA found no magnetic order in half, and typically differed by a factor of two in the rest."}, "notes": ["The values leave out spin–orbit coupling.", "The remaining notes are on the crystal's structure and ground state.", "r²SCAN puts the magnetic metals Cr, Fe and Co too low in energy beside many of their compounds, so one that has been made can seem unstable, most of all where that element is among its competing phases.", "r²SCAN can give a metal moments that are too large, or that the real one lacks, and can choose the wrong order."], "values": {"log_moment_slope_with_log_volume": 1.81, "hydrostatic_bulk_modulus_GPa": 246}, "structure": {"cell": {"a": 8.463, "b": 3.804, "c": 5.99, "beta": 97.45}, "sites": [["Co", "4i", 0.2825, 0, 0.8732], ["Rh", "4i", 0.4295, 0, 0.2737], ["Ir", "2a", 0, 0, 0], ["Pt", "4i", 0.1458, 0, 0.4202]], "relaxed_in": "r²SCAN", "starting_structure": "a calculated one from the Alexandria database"}, "ground_state": {"method": "r²SCAN", "program": "dft", "energy_above_hull_meV_per_atom": 79, "magnetic_order": "ferromagnetic"}, "notes_on_the_results": {"notes": ["With 2% less and more volume (steps of 0.02 in ln V), and the shape and atoms relaxed, in the same magnetic order, the pressure changes by +5.18 and −4.66 GPa, which is a bulk modulus of 246 GPa. Each 1% of volume changes a by 0.33%, b by 0.38% and c by 0.28%, and the angles too.", "The integral of the spin density's size, which is 0.99 μB per atom, changes by −3.65% when squeezed and by +3.60% when stretched, so d ln m/d ln V is 1.81. The net moment changes by −0.237 and +0.233 μB per formula unit."]}, "run_times": {"this_property": ["r²SCAN relaxation in a fixed cell, 9 runs (7 atoms, 960 k-points, spin-polarised): from 51 s (3 steps) to 74 s (4 steps) on 16 vCPUs (Intel Xeon), summing to 8.4 min."]}}